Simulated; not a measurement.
{"formula": "Sc3ZrNi", "space_group": "C2/m", "property": "a calculation that gave no result", "of": {"calculation": "magnetocrystalline anisotropy", "settings": {"functional": "r2SCAN", "self-consistent": false}}, "method": {"name": "magnetocrystalline anisotropy, for the crystal as relaxed in r²SCAN", "program": "dft"}, "caution": "The crystal's structure or ground state is in some doubt; see the notes after the results.", "structure": {"cell": {"a": 17.281, "b": 3.244, "c": 7.567, "beta": 102.8}, "sites": [["Sc", "4i", 0.0046, 0, 0.1989], ["Sc", "4i", 0.1788, 0, 0.8856], ["Sc", "4i", 0.1965, 0, 0.3147], ["Zr", "4i", 0.4099, 0, 0.4532], ["Ni", "4i", 0.3936, 0, 0.9309]], "relaxed_in": "r²SCAN", "starting_structure": "a calculated one from the Alexandria database"}, "ground_state": {"method": "r²SCAN", "program": "dft", "energy_above_hull_meV_per_atom": 79, "magnetic_order": "ferromagnetic"}, "notes_on_the_results": {"notes": ["The anisotropy is not settled, since the spins' response to spin–orbit coupling could not be solved.", "The remaining notes are on the crystal's structure and ground state.", "DFT often gives a metal weak moments that the real one lacks, so this one's may not be real."]}, "run_times": {"this_calculation": ["r²SCAN single point with force-theorem magnetic anisotropy, stopped by an error (10 atoms, 225 k-points, spin-polarised): 53 s on 16 vCPUs (AMD EPYC)."]}}